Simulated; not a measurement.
{"material": "CaSi on ZnSe(001)", "family": "semiconductors under one contact", "design": {"semiconductor": "ZnSe", "face": "(001)", "contact": "CaSi"}, "name": "CaSi on ZnSe(001)", "semiconductor": "ZnSe", "semiconductor_face": "(001)", "contact": "CaSi", "contact_structure": "CrB type", "contact_space_group": "Cmcm", "spin": "none, so any magnetic order is left out", "terminating_element": null, "segregated_element": null, "method": "Periodic cells of alternating semiconductor and contact, each with two interfaces and its own orientation of the contact, which takes the strain. The learned potential PET-MAD chose each cell's endings and arrangement. Our DFT code then relaxed all but the semiconductor's middle in r²SCAN (PAW, 480 eV). A barrier joins r²SCAN's Fermi level to the bulk's HSE06 band edges through the electrostatic potential in that middle, with spin–orbit coupling in the valence edge. It and the interface energy are means of the cell's two interfaces. The interface energy is against the bulk semiconductor and the strained contact, whose strain energy is the learned potential's, at the chemical potentials given, which are in the middle of any range that is left free, and against the pure element for any added atoms. That with no reservoir has each cell at the potentials that favour it least, of those that the two crystals allow. A relaxation has settled once its forces are under 0.12 eV/Å and the next step promises under 0.03 eV, or once they are under 0.35 eV/Å and two steps have gained under 0.03 eV.", "check_against_measurements": {"summary": "The calculated electron barriers were compared with 84 published values, for cleanly laid metals and a few silicides on 16 semiconductors, and their difference between two semiconductors under one contact was 0.42 eV off (root mean square), or 0.38 eV without two partly finished cases. Diamond, SiC, GaN and ZnO were then set aside, as their barriers had been 0.6 to 1.2 eV off in separate checks of changing the contact, and on the other eleven it was 0.30 eV off, against 0.58 eV for predicting none, with barriers that were 0.16 eV too low on average, and nearly 0.4 eV on ZnS, ZnTe and CdTe. The difference between two contacts on one III–V crystal was worse than predicting none, and so was that between two nitrides or other such compounds on Si or Ge. On Ge, counting a later comparison, six of the seven contacts that were calculated under 0.35 eV measure 0.49 to 0.60. The ordered alloys, InAs, GaSb, AlSb, AlP, BP, BAs, BeTe, CdSe, the polar faces of CdS, compound contacts on any of these but Si and Ge, hole barriers, interface energies and the effect of changing the face are unchecked.", "properties": {"electron barrier": {"bar": "missed, with an error in a change of 0.42 eV, against a bar of 0.40 and 1.50 for predicting no change, once two partly finished cases are counted", "least_change_taken_as_resolved": "0.45 eV"}}, "failed": {"a barrier's change between two contacts on one III–V crystal": "an error in a change of 0.22 eV, against a bar of 0.40 and 0.17 for predicting no change", "a barrier's change between two nitrides or other such compounds on Si or Ge": "an error in a change of 0.36 eV, against a bar of 0.40 and 0.26 for predicting no change"}}, "notes": ["every interface is clean and at 0 K; the search lets the outer 3 to 4 Å of each crystal mix, which for a reactive metal can take up most or all of the contact, as that may be only 11 Å thick", "the search is short and can miss the lowest arrangement, and the barriers have no image lowering or band bending", "the k-mesh is shifted to leave out the zone's centre, so states at a band's very edge aren't sampled; a negative barrier means that the Fermi level lies in the band, and its size is rough", "VASP supplied the band edges' small steps from the k-mesh to the true extrema, and the spin–orbit shift"], "caution": "Some of these results are doubtful; see the notes after them.", "electron_barrier_eV": 0.36, "hole_barrier_eV": 1.93, "hse06_band_gap_eV": 2.29, "interface_energy_J_per_m2": -1.37, "interface_energy_with_no_reservoir_J_per_m2": -0.26, "values_are": "means over the cells", "cells_without_a_result": 0, "barrier_standard_error_eV": 0.21, "barrier_standard_error_is": "from the difference between a cell's two interfaces", "chemical_potentials_against_the_elements_eV": {"Zn": -0.85, "Se": -0.85, "Ca": -0.61, "Si": -0.61}, "cells": [{"contact_face": "(001)", "contact_strains_percent": [3.9, -4.7], "area_angstrom2": 48.2, "formula": "Ca17Se29Si13Zn24", "electron_barrier_eV": 0.76, "hole_barrier_eV": 1.53, "interface_energy_J_per_m2": -1.59, "rough_electron_barriers_at_the_semiconductors_upper_and_lower_faces_from_the_field_in_its_middle_eV": [0.91, 0.61], "k_mesh": [6, 4, 1], "largest_force_eV_per_angstrom": 0.116, "relaxation_settled": true, "thickest_mixed_layer_angstrom": 3.2, "contact_atoms": 30, "contact_atoms_over_3.6_angstrom_from_the_semiconductors": 17, "structure_from_the_learned_potential": {"lattice_angstrom": [[4.007, 4.007, 0.0], [-8.015, 4.007, 0.0], [1.018, -1.596, 40.974]], "species": ["Si", "Si", "Ca", "Ca", "Si", "Ca", "Se", "Ca", "Ca", "Se", "Se", "Zn", "Zn", "Zn", "Se", "Se", "Se", "Zn", "Zn", "Zn", "Se", "Se", "Se", "Zn", "Zn", "Zn", "Se", "Se", "Se", "Zn", "Zn", "Zn", "Se", "Se", "Se", "Zn", "Zn", "Zn", "Se", "Se", "Se", "Zn", "Zn", "Zn", "Se", "Se", "Se", "Zn", "Zn", "Zn", "Se", "Se", "Se", "Zn", "Zn", "Se", "Se", "Ca", "Se", "Ca", "Ca", "Zn", "Se", "Se", "Ca", "Si", "Si", "Ca", "Ca", "Si", "Si", "Si", "Si", "Ca", "Ca", "Ca", "Ca", "Si", "Si", "Si", "Si", "Ca", "Ca"], "cartesian_positions_angstrom": [[-3.44, 6.746, -16.029], [0.319, 4.722, -15.982], [-2.574, 3.71, -15.953], [-6.281, 5.637, -15.863], [-1.233, 6.389, -15.105], [3.53, 3.843, -13.208], [1.496, 1.889, -12.985], [-0.44, 4.091, -12.886], [-4.623, 3.835, -12.366], [-2.392, 1.982, -12.342], [-2.683, 5.923, -11.814], [-1.389, 1.971, -10.018], [0.961, 2.092, -9.851], [-2.289, 5.986, -9.479], [2.008, 4.008, -8.608], [-5.957, 4.112, -8.553], [-2.039, 3.893, -8.454], [3.986, 4.018, -7.126], [0.044, 4.019, -7.104], [-4.026, 4.0, -7.011], [-4.004, 6.038, -5.683], [0.005, 2.004, -5.697], [-0.007, 5.991, -5.664], [-2.004, 2.004, -4.25], [-2.004, 6.011, -4.25], [2.004, 2.004, -4.25], [-2.004, 4.007, -2.834], [-6.011, 4.007, -2.834], [2.004, 4.007, -2.834], [0.0, 0.0, -1.417], [0.0, 4.007, -1.417], [-4.007, 4.007, -1.417], [0.0, 2.004, 0.0], [0.0, 6.011, 0.0], [-4.007, 6.011, 0.0], [-2.004, 6.011, 1.417], [2.004, 2.004, 1.417], [-2.004, 2.004, 1.417], [-6.011, 4.007, 2.834], [2.004, 4.007, 2.834], [-2.004, 4.007, 2.834], [0.0, 4.007, 4.25], [-4.007, 4.007, 4.25], [-8.014, 4.007, 4.25], [-0.033, 6.018, 5.674], [-3.993, 6.01, 5.686], [0.02, 1.997, 5.672], [-2.012, 2.116, 7.012], [-5.987, 5.86, 7.082], [-2.014, 6.045, 7.15], [1.981, 4.015, 8.326], [-2.115, 4.021, 8.551], [-5.849, 3.972, 8.656], [-0.01, 0.229, 9.505], [0.016, 4.067, 9.639], [-0.011, 2.036, 11.167], [-4.117, 6.149, 11.58], [-2.385, 3.831, 11.465], [-0.231, 5.677, 11.72], [-6.047, 4.057, 11.98], [2.157, 4.199, 12.529], [-4.19, 6.008, 14.217], [-1.802, 2.742, 14.184], [-7.412, 4.448, 14.699], [-0.391, 5.16, 14.927], [1.622, 2.628, 15.027], [-3.38, 4.075, 15.266], [-5.589, 4.233, 16.983], [-1.281, 2.116, 16.925], [-2.525, 5.161, 17.202], [1.452, 3.361, 17.231], [-3.13, 3.814, 19.096], [0.891, 1.853, 19.06], [-0.245, 4.935, 19.059], [-4.216, 6.871, 19.055], [-5.427, 4.174, 21.072], [-1.415, 2.143, 21.011], [-2.544, 5.2, 21.012], [1.475, 3.162, 21.029], [-3.079, 3.873, 22.982], [0.832, 1.819, 23.007], [-0.204, 4.895, 22.911], [-4.259, 6.876, 23.094]]}, "structure_relaxed_in_r2scan": {"lattice_angstrom": [[4.007, 4.007, 0.0], [-8.015, 4.007, 0.0], [1.002, -1.609, 40.948]], "species": ["Si", "Si", "Ca", "Ca", "Si", "Ca", "Se", "Ca", "Ca", "Se", "Se", "Zn", "Zn", "Zn", "Se", "Se", "Se", "Zn", "Zn", "Zn", "Se", "Se", "Se", "Zn", "Zn", "Zn", "Se", "Se", "Se", "Zn", "Zn", "Zn", "Se", "Se", "Se", "Zn", "Zn", "Zn", "Se", "Se", "Se", "Zn", "Zn", "Zn", "Se", "Se", "Se", "Zn", "Zn", "Zn", "Se", "Se", "Se", "Zn", "Zn", "Se", "Se", "Ca", "Se", "Ca", "Ca", "Zn", "Se", "Se", "Ca", "Si", "Si", "Ca", "Ca", "Si", "Si", "Si", "Si", "Ca", "Ca", "Ca", "Ca", "Si", "Si", "Si", "Si", "Ca", "Ca"], "cartesian_positions_angstrom": [[-3.435, 6.745, -15.992], [0.33, 4.704, -15.949], [-2.572, 3.705, -15.929], [-6.271, 5.626, -15.824], [-1.211, 6.402, -15.1], [3.519, 3.836, -13.21], [1.49, 1.877, -12.914], [-0.438, 4.096, -12.888], [-4.633, 3.809, -12.402], [-2.386, 1.983, -12.318], [-2.703, 5.906, -11.811], [-1.377, 1.983, -10.034], [0.971, 2.093, -9.843], [-2.315, 5.982, -9.498], [2.011, 4.01, -8.604], [-5.969, 4.113, -8.546], [-2.038, 3.899, -8.439], [3.982, 4.015, -7.134], [0.046, 4.023, -7.118], [-4.027, 4.001, -7.018], [-4.006, 6.039, -5.668], [0.005, 2.004, -5.684], [-0.007, 5.992, -5.653], [-2.004, 2.004, -4.25], [-2.004, 6.011, -4.25], [2.004, 2.004, -4.25], [-2.004, 4.007, -2.834], [-6.011, 4.007, -2.834], [2.004, 4.007, -2.834], [0.0, 0.0, -1.417], [0.0, 4.007, -1.417], [-4.007, 4.007, -1.417], [0.0, 2.004, 0.0], [0.0, 6.011, 0.0], [-4.007, 6.011, 0.0], [-2.004, 6.011, 1.417], [2.004, 2.004, 1.417], [-2.004, 2.004, 1.417], [-6.011, 4.007, 2.834], [2.004, 4.007, 2.834], [-2.004, 4.007, 2.834], [0.0, 4.007, 4.25], [-4.007, 4.007, 4.25], [-8.014, 4.007, 4.25], [-0.028, 6.019, 5.663], [-3.99, 6.008, 5.672], [0.023, 2.002, 5.657], [-2.004, 2.113, 7.026], [-5.99, 5.86, 7.095], [-2.013, 6.051, 7.165], [2.008, 4.021, 8.338], [-2.093, 4.02, 8.54], [-5.836, 3.978, 8.625], [0.022, 0.142, 9.584], [0.033, 4.056, 9.653], [0.018, 2.039, 11.166], [-4.087, 6.195, 11.522], [-2.39, 3.847, 11.494], [-0.241, 5.695, 11.7], [-6.024, 4.1, 12.172], [2.146, 4.21, 12.517], [-4.19, 6.046, 14.187], [-1.814, 2.716, 14.186], [-7.499, 4.469, 14.736], [-0.357, 5.114, 14.911], [1.614, 2.652, 14.962], [-3.412, 4.092, 15.185], [-5.625, 4.232, 16.933], [-1.286, 2.102, 16.91], [-2.542, 5.147, 17.142], [1.46, 3.347, 17.201], [-3.146, 3.817, 19.067], [0.897, 1.878, 19.042], [-0.257, 4.914, 19.022], [-4.209, 6.868, 19.046], [-5.429, 4.155, 21.088], [-1.414, 2.139, 21.014], [-2.536, 5.157, 20.992], [1.482, 3.128, 21.026], [-3.089, 3.875, 22.986], [0.847, 1.81, 23.016], [-0.2, 4.896, 22.917], [-4.249, 6.861, 23.127]]}}, {"contact_face": "(110)", "contact_strains_percent": [-2.5, -3.1], "area_angstrom2": 64.2, "formula": "Ca25Se38Si18Zn32", "electron_barrier_eV": 0.2, "hole_barrier_eV": 2.09, "interface_energy_J_per_m2": -1.34, "rough_electron_barriers_at_the_semiconductors_upper_and_lower_faces_from_the_field_in_its_middle_eV": [-0.06, 0.45], "k_mesh": [6, 2, 1], "largest_force_eV_per_angstrom": 0.057, "relaxation_settled": true, "thickest_mixed_layer_angstrom": 2.9, "contact_atoms": 43, "contact_atoms_over_3.6_angstrom_from_the_semiconductors": 29, "structure_from_the_learned_potential": {"lattice_angstrom": [[4.007, 4.007, 0.0], [-8.015, 8.015, 0.0], [-2.075, -1.702, 42.098]], "species": ["Si", "Si", "Si", "Si", "Si", "Si", "Ca", "Ca", "Ca", "Ca", "Ca", "Se", "Se", "Se", "Ca", "Zn", "Se", "Se", "Ca", "Zn", "Zn", "Zn", "Se", "Se", "Se", "Se", "Zn", "Zn", "Zn", "Zn", "Se", "Se", "Se", "Se", "Zn", "Zn", "Zn", "Zn", "Se", "Se", "Se", "Se", "Zn", "Zn", "Zn", "Zn", "Se", "Se", "Se", "Se", "Zn", "Zn", "Zn", "Zn", "Se", "Se", "Se", "Se", "Zn", "Zn", "Zn", "Zn", "Se", "Se", "Se", "Se", "Zn", "Zn", "Zn", "Zn", "Se", "Se", "Se", "Se", "Zn", "Zn", "Zn", "Zn", "Ca", "Se", "Se", "Se", "Ca", "Se", "Ca", "Se", "Ca", "Ca", "Ca", "Si", "Si", "Si", "Si", "Si", "Si", "Ca", "Ca", "Ca", "Ca", "Ca", "Ca", "Si", "Si", "Si", "Si", "Si", "Si", "Ca", "Ca", "Ca", "Ca", "Ca", "Ca"], "cartesian_positions_angstrom": [[-1.013, 5.43, -17.408], [1.593, 2.764, -17.398], [-3.669, 8.092, -17.371], [-5.936, 8.526, -16.646], [-3.246, 5.84, -16.641], [-0.64, 3.195, -16.576], [-3.971, 10.566, -15.733], [1.305, 5.238, -15.531], [-1.187, 7.816, -15.555], [-4.358, 7.206, -14.189], [0.738, 1.819, -14.145], [2.72, 3.831, -13.626], [-2.559, 9.462, -13.586], [0.142, 6.664, -13.294], [-1.59, 4.39, -12.969], [-4.322, 10.338, -11.84], [-3.327, 6.192, -11.566], [0.047, 2.585, -11.411], [-1.384, 8.292, -11.335], [-5.791, 9.968, -9.987], [-1.466, 1.895, -9.789], [-2.434, 5.957, -9.314], [-6.023, 7.919, -8.714], [2.043, 3.98, -8.512], [-1.993, 8.111, -8.499], [-2.065, 3.845, -8.39], [-4.175, 8.089, -7.165], [-7.876, 8.014, -7.153], [0.048, 3.996, -7.05], [-0.097, 7.997, -6.957], [0.012, 1.984, -5.684], [-0.01, 5.977, -5.645], [-4.01, 6.062, -5.694], [-4.006, 10.038, -5.692], [-6.011, 6.011, -4.25], [2.004, 2.004, -4.25], [-2.004, 2.004, -4.25], [-2.004, 6.011, -4.25], [-6.011, 8.014, -2.834], [2.004, 4.007, -2.834], [-2.004, 4.007, -2.834], [-2.004, 8.014, -2.834], [0.0, 8.014, -1.417], [-4.007, 8.014, -1.417], [4.007, 4.007, -1.417], [0.0, 4.007, -1.417], [-4.007, 6.011, 0.0], [-4.007, 10.018, 0.0], [0.0, 2.004, 0.0], [0.0, 6.011, 0.0], [-2.004, 2.004, 1.417], [-2.004, 6.011, 1.417], [-2.004, 10.018, 1.417], [2.004, 2.004, 1.417], [-2.004, 4.007, 2.834], [-2.004, 8.014, 2.834], [-6.011, 8.014, 2.834], [2.004, 4.007, 2.834], [4.007, 4.007, 4.25], [0.0, 4.007, 4.25], [0.0, 8.014, 4.25], [-4.007, 8.014, 4.25], [0.0, 2.026, 5.686], [-0.018, 5.996, 5.661], [-4.021, 6.006, 5.688], [-3.996, 10.013, 5.714], [1.976, 5.979, 7.017], [-2.013, 5.973, 7.045], [-6.014, 9.98, 7.1], [-5.994, 6.028, 7.148], [-1.936, 7.922, 8.502], [2.145, 4.067, 8.529], [-2.15, 3.962, 8.58], [-6.094, 8.032, 8.591], [0.016, 3.916, 9.504], [-3.988, 8.396, 9.816], [-4.16, 4.365, 10.1], [-3.054, 10.487, 10.53], [2.368, 5.473, 11.132], [-4.456, 6.43, 11.317], [0.247, 3.549, 11.864], [0.382, 7.208, 12.344], [-5.47, 9.61, 12.276], [-7.749, 7.875, 12.654], [-1.995, 5.621, 12.8], [-3.537, 8.147, 14.061], [-5.856, 6.408, 14.469], [0.399, 7.324, 15.19], [3.196, 4.714, 15.092], [-1.572, 5.304, 16.099], [1.191, 2.67, 16.229], [-4.112, 8.053, 16.382], [-3.844, 5.728, 16.839], [-6.43, 8.38, 16.81], [-1.11, 3.057, 16.838], [-1.753, 7.758, 18.116], [-4.41, 10.454, 18.097], [0.894, 5.058, 18.082], [-4.993, 7.189, 19.318], [0.374, 1.851, 19.224], [-2.324, 4.524, 19.216], [-2.959, 9.224, 20.524], [2.394, 3.885, 20.501], [-0.284, 6.547, 20.484], [-2.573, 6.921, 21.11], [-5.257, 9.608, 21.121], [0.094, 4.256, 21.093], [-4.549, 4.941, 22.351], [-7.236, 7.631, 22.373], [-1.887, 2.283, 22.329], [-3.745, 8.403, 23.522], [1.549, 3.085, 23.52], [-1.091, 5.732, 23.509]]}, "structure_relaxed_in_r2scan": {"lattice_angstrom": [[4.007, 4.007, 0.0], [-8.015, 8.015, 0.0], [-2.03, -1.68, 42.118]], "species": ["Si", "Si", "Si", "Si", "Si", "Si", "Ca", "Ca", "Ca", "Ca", "Ca", "Se", "Se", "Se", "Ca", "Zn", "Se", "Se", "Ca", "Zn", "Zn", "Zn", "Se", "Se", "Se", "Se", "Zn", "Zn", "Zn", "Zn", "Se", "Se", "Se", "Se", "Zn", "Zn", "Zn", "Zn", "Se", "Se", "Se", "Se", "Zn", "Zn", "Zn", "Zn", "Se", "Se", "Se", "Se", "Zn", "Zn", "Zn", "Zn", "Se", "Se", "Se", "Se", "Zn", "Zn", "Zn", "Zn", "Se", "Se", "Se", "Se", "Zn", "Zn", "Zn", "Zn", "Se", "Se", "Se", "Se", "Zn", "Zn", "Zn", "Zn", "Ca", "Se", "Se", "Se", "Ca", "Se", "Ca", "Se", "Ca", "Ca", "Ca", "Si", "Si", "Si", "Si", "Si", "Si", "Ca", "Ca", "Ca", "Ca", "Ca", "Ca", "Si", "Si", "Si", "Si", "Si", "Si", "Ca", "Ca", "Ca", "Ca", "Ca", "Ca"], "cartesian_positions_angstrom": [[-1.027, 5.414, -17.387], [1.588, 2.763, -17.362], [-3.675, 8.085, -17.352], [-5.916, 8.543, -16.604], [-3.238, 5.849, -16.563], [-0.629, 3.21, -16.511], [-3.943, 10.58, -15.679], [1.33, 5.25, -15.504], [-1.186, 7.818, -15.51], [-4.391, 7.256, -14.104], [0.796, 1.878, -14.05], [2.79, 3.906, -13.59], [-2.537, 9.446, -13.529], [0.148, 6.623, -13.293], [-1.654, 4.413, -13.162], [-4.396, 10.273, -11.917], [-3.318, 6.139, -11.536], [-0.029, 2.727, -11.381], [-1.332, 8.197, -11.332], [-5.869, 9.949, -10.073], [-1.488, 1.891, -9.789], [-2.446, 5.927, -9.306], [-6.036, 7.932, -8.709], [2.058, 3.953, -8.526], [-1.985, 8.086, -8.481], [-2.066, 3.836, -8.339], [-4.169, 8.094, -7.19], [-7.883, 8.01, -7.156], [0.073, 3.994, -7.064], [-0.1, 7.991, -6.936], [0.014, 1.981, -5.673], [-0.008, 5.965, -5.626], [-4.015, 6.071, -5.681], [-4.005, 10.03, -5.681], [-6.011, 6.011, -4.25], [2.004, 2.004, -4.25], [-2.004, 2.004, -4.25], [-2.004, 6.011, -4.25], [-6.011, 8.014, -2.834], [2.004, 4.007, -2.834], [-2.004, 4.007, -2.834], [-2.004, 8.014, -2.834], [0.0, 8.014, -1.417], [-4.007, 8.014, -1.417], [4.007, 4.007, -1.417], [0.0, 4.007, -1.417], [-4.007, 6.011, 0.0], [-4.007, 10.018, 0.0], [0.0, 2.004, 0.0], [0.0, 6.011, 0.0], [-2.004, 2.004, 1.417], [-2.004, 6.011, 1.417], [-2.004, 10.018, 1.417], [2.004, 2.004, 1.417], [-2.004, 4.007, 2.834], [-2.004, 8.014, 2.834], [-6.011, 8.014, 2.834], [2.004, 4.007, 2.834], [4.007, 4.007, 4.25], [0.0, 4.007, 4.25], [0.0, 8.014, 4.25], [-4.007, 8.014, 4.25], [-0.0, 2.026, 5.666], [-0.026, 5.999, 5.643], [-4.033, 6.012, 5.672], [-3.998, 10.018, 5.699], [1.972, 5.977, 7.003], [-2.025, 6.008, 7.036], [-6.017, 9.992, 7.094], [-5.998, 6.075, 7.167], [-1.949, 7.953, 8.473], [2.134, 4.074, 8.504], [-2.15, 3.978, 8.516], [-6.128, 8.075, 8.59], [0.001, 3.889, 9.475], [-4.01, 8.423, 9.816], [-4.141, 4.336, 10.052], [-2.979, 10.429, 10.614], [2.349, 5.434, 11.143], [-4.465, 6.406, 11.229], [0.21, 3.526, 11.816], [0.36, 7.177, 12.297], [-5.54, 9.639, 12.391], [-7.746, 7.848, 12.657], [-2.059, 5.643, 12.799], [-3.598, 8.098, 14.011], [-5.901, 6.325, 14.58], [0.426, 7.283, 15.165], [3.211, 4.667, 15.128], [-1.562, 5.284, 16.074], [1.213, 2.639, 16.172], [-4.095, 8.027, 16.379], [-3.814, 5.72, 16.86], [-6.391, 8.372, 16.846], [-1.075, 3.051, 16.852], [-1.74, 7.75, 18.099], [-4.383, 10.426, 18.081], [0.924, 5.051, 18.061], [-4.972, 7.177, 19.373], [0.41, 1.858, 19.231], [-2.285, 4.526, 19.23], [-2.96, 9.196, 20.515], [2.421, 3.877, 20.485], [-0.269, 6.542, 20.46], [-2.526, 6.93, 21.184], [-5.222, 9.626, 21.197], [0.149, 4.284, 21.157], [-4.515, 4.939, 22.39], [-7.21, 7.639, 22.408], [-1.85, 2.294, 22.355], [-3.699, 8.424, 23.581], [1.597, 3.114, 23.577], [-1.043, 5.749, 23.57]]}}, {"contact_face": "(110)", "contact_strains_percent": [3.5, 2.8], "area_angstrom2": 96.3, "formula": "Ca35Se55Si24Zn48", "electron_barrier_eV": 0.11, "hole_barrier_eV": 2.18, "interface_energy_J_per_m2": -1.2, "rough_electron_barriers_at_the_semiconductors_upper_and_lower_faces_from_the_field_in_its_middle_eV": [-0.45, 0.66], "k_mesh": [4, 2, 1], "largest_force_eV_per_angstrom": 0.067, "relaxation_settled": true, "thickest_mixed_layer_angstrom": 2.2, "contact_atoms": 59, "contact_atoms_over_3.6_angstrom_from_the_semiconductors": 40, "structure_from_the_learned_potential": {"lattice_angstrom": [[8.015, 0.0, 0.0], [0.0, 12.022, 0.0], [1.93, -1.425, 40.353]], "species": ["Si", "Si", "Si", "Si", "Si", "Si", "Si", "Si", "Ca", "Ca", "Ca", "Ca", "Ca", "Ca", "Ca", "Ca", "Se", "Se", "Se", "Se", "Se", "Se", "Se", "Ca", "Zn", "Zn", "Zn", "Zn", "Zn", "Zn", "Se", "Se", "Se", "Se", "Se", "Se", "Zn", "Zn", "Zn", "Zn", "Zn", "Zn", "Se", "Se", "Se", "Se", "Se", "Se", "Zn", "Zn", "Zn", "Zn", "Zn", "Zn", "Se", "Se", "Se", "Se", "Se", "Se", "Zn", "Zn", "Zn", "Zn", "Zn", "Zn", "Se", "Se", "Se", "Se", "Se", "Se", "Zn", "Zn", "Zn", "Zn", "Zn", "Zn", "Se", "Se", "Se", "Se", "Se", "Se", "Zn", "Zn", "Zn", "Zn", "Zn", "Zn", "Se", "Se", "Se", "Se", "Se", "Se", "Zn", "Zn", "Zn", "Zn", "Zn", "Zn", "Se", "Se", "Se", "Se", "Se", "Se", "Zn", "Zn", "Zn", "Zn", "Zn", "Zn", "Ca", "Ca", "Se", "Se", "Se", "Se", "Se", "Se", "Ca", "Ca", "Ca", "Ca", "Ca", "Ca", "Ca", "Ca", "Si", "Si", "Si", "Si", "Si", "Si", "Si", "Si", "Ca", "Ca", "Ca", "Ca", "Ca", "Ca", "Ca", "Ca", "Si", "Si", "Si", "Si", "Si", "Si", "Si", "Si", "Ca", "Ca", "Ca", "Ca", "Ca", "Ca", "Ca", "Ca"], "cartesian_positions_angstrom": [[2.04, 2.045, -16.399], [6.079, 8.14, -16.373], [2.057, 8.098, -16.359], [6.129, 2.089, -16.239], [4.067, 0.722, -15.709], [4.1, 6.803, -15.699], [0.086, 0.71, -15.692], [0.032, 6.774, -15.678], [4.074, 3.746, -14.998], [0.075, 9.755, -14.598], [4.029, 9.758, -14.591], [0.059, 3.689, -14.416], [6.045, 0.671, -13.254], [2.054, 6.928, -13.249], [2.084, 0.912, -13.249], [6.037, 7.134, -13.234], [2.347, 4.024, -12.987], [2.025, 9.985, -12.586], [6.069, 9.93, -12.578], [7.922, 1.942, -11.51], [7.921, 6.03, -11.418], [4.071, 1.28, -11.196], [4.045, 6.763, -11.15], [4.048, 4.023, -10.805], [2.81, 10.014, -10.123], [5.192, 10.005, -10.069], [1.826, 1.782, -9.914], [1.821, 6.241, -9.869], [6.162, 1.732, -9.822], [6.149, 6.296, -9.788], [2.032, 3.998, -8.675], [6.003, 4.0, -8.624], [1.958, 11.888, -8.509], [1.954, 8.165, -8.482], [6.06, 11.855, -8.431], [6.05, 8.192, -8.402], [3.995, -0.0, -7.119], [3.986, 8.022, -7.101], [0.012, 4.006, -7.11], [4.015, 3.999, -7.083], [0.021, 11.978, -7.04], [0.017, 8.068, -7.024], [4.003, 2.001, -5.693], [4.002, 6.004, -5.696], [3.996, 10.027, -5.662], [0.006, 2.016, -5.704], [0.006, 5.997, -5.704], [0.007, 10.027, -5.592], [6.011, 10.018, -4.25], [6.011, 2.004, -4.25], [6.011, 6.011, -4.25], [2.004, 10.018, -4.25], [2.004, 2.004, -4.25], [2.004, 6.011, -4.25], [6.011, 12.022, -2.834], [6.011, 4.007, -2.834], [6.011, 8.014, -2.834], [2.004, 12.022, -2.834], [2.004, 4.007, -2.834], [2.004, 8.014, -2.834], [0.0, 8.014, -1.417], [0.0, 0.0, -1.417], [0.0, 4.007, -1.417], [4.007, 8.014, -1.417], [4.007, 0.0, -1.417], [4.007, 4.007, -1.417], [0.0, 10.018, 0.0], [0.0, 2.004, 0.0], [0.0, 6.011, 0.0], [4.007, 10.018, 0.0], [4.007, 2.004, 0.0], [4.007, 6.011, 0.0], [2.004, 6.011, 1.417], [2.004, 10.018, 1.417], [2.004, 2.004, 1.417], [6.011, 6.011, 1.417], [6.011, 10.018, 1.417], [6.011, 2.004, 1.417], [2.004, 8.014, 2.834], [2.004, 12.022, 2.834], [2.004, 4.007, 2.834], [6.011, 8.014, 2.834], [6.011, 12.022, 2.834], [6.011, 4.007, 2.834], [4.007, 4.007, 4.25], [4.007, 8.014, 4.25], [4.007, 0.0, 4.25], [0.0, 4.007, 4.25], [0.0, 8.014, 4.25], [0.0, 0.0, 4.25], [4.003, 6.009, 5.66], [4.004, 10.021, 5.704], [4.004, 2.009, 5.714], [-0.004, 6.012, 5.66], [-0.004, 10.01, 5.714], [-0.003, 2.0, 5.701], [1.999, 6.011, 7.005], [6.007, 6.005, 7.005], [1.994, 1.874, 7.099], [2.004, 10.146, 7.099], [6.002, 10.153, 7.1], [6.014, 1.876, 7.099], [1.894, 4.048, 8.514], [5.899, 7.968, 8.517], [6.115, 4.046, 8.52], [2.109, 7.968, 8.523], [1.996, -0.002, 8.666], [6.013, 0.003, 8.669], [8.009, 8.279, 9.504], [4.002, 3.728, 9.52], [4.008, 9.062, 10.008], [0.001, 2.972, 10.025], [4.004, 11.392, 10.018], [0.0, 0.638, 10.046], [6.004, 5.988, 10.896], [1.992, 5.983, 10.9], [8.003, 7.959, 11.895], [3.997, 4.032, 11.915], [3.996, 7.672, 12.163], [8.001, 4.336, 12.209], [3.994, 0.048, 12.458], [8.001, 11.913, 12.47], [1.954, 2.276, 13.206], [6.034, 2.278, 13.209], [5.964, 9.626, 13.237], [2.024, 9.618, 13.25], [8.008, 6.184, 14.471], [4.001, 6.03, 14.52], [3.998, 0.046, 15.197], [8.005, 0.035, 15.208], [4.0, 3.069, 15.722], [8.006, 3.057, 15.733], [8.008, 9.104, 15.765], [4.002, 9.129, 15.786], [2.013, 7.674, 16.181], [5.99, 7.674, 16.181], [1.999, 1.762, 16.418], [5.999, 1.762, 16.419], [6.009, 4.698, 17.508], [6.0, 10.604, 17.655], [1.987, 4.698, 17.51], [2.0, 10.603, 17.655], [4.001, 1.925, 18.734], [4.002, 7.876, 18.645], [8.004, 1.923, 18.734], [8.007, 7.875, 18.643], [4.0, 10.862, 19.929], [4.001, 4.894, 19.866], [8.004, 10.874, 19.948], [8.001, 4.896, 19.867], [6.004, 9.46, 20.478], [6.004, 3.515, 20.481], [1.997, 9.463, 20.479], [1.992, 3.523, 20.464], [6.0, 6.484, 21.675], [6.002, 0.454, 21.702], [1.995, 6.496, 21.67], [1.997, 0.452, 21.683], [3.954, 3.76, 22.8], [4.001, 9.712, 22.821], [8.048, 3.766, 22.817], [8.007, 9.717, 22.844]]}, "structure_relaxed_in_r2scan": {"lattice_angstrom": [[8.015, 0.0, 0.0], [0.0, 12.022, 0.0], [1.931, -1.463, 40.343]], "species": ["Si", "Si", "Si", "Si", "Si", "Si", "Si", "Si", "Ca", "Ca", "Ca", "Ca", "Ca", "Ca", "Ca", "Ca", "Se", "Se", "Se", "Se", "Se", "Se", "Se", "Ca", "Zn", "Zn", "Zn", "Zn", "Zn", "Zn", "Se", "Se", "Se", "Se", "Se", "Se", "Zn", "Zn", "Zn", "Zn", "Zn", "Zn", "Se", "Se", "Se", "Se", "Se", "Se", "Zn", "Zn", "Zn", "Zn", "Zn", "Zn", "Se", "Se", "Se", "Se", "Se", "Se", "Zn", "Zn", "Zn", "Zn", "Zn", "Zn", "Se", "Se", "Se", "Se", "Se", "Se", "Zn", "Zn", "Zn", "Zn", "Zn", "Zn", "Se", "Se", "Se", "Se", "Se", "Se", "Zn", "Zn", "Zn", "Zn", "Zn", "Zn", "Se", "Se", "Se", "Se", "Se", "Se", "Zn", "Zn", "Zn", "Zn", "Zn", "Zn", "Se", "Se", "Se", "Se", "Se", "Se", "Zn", "Zn", "Zn", "Zn", "Zn", "Zn", "Ca", "Ca", "Se", "Se", "Se", "Se", "Se", "Se", "Ca", "Ca", "Ca", "Ca", "Ca", "Ca", "Ca", "Ca", "Si", "Si", "Si", "Si", "Si", "Si", "Si", "Si", "Ca", "Ca", "Ca", "Ca", "Ca", "Ca", "Ca", "Ca", "Si", "Si", "Si", "Si", "Si", "Si", "Si", "Si", "Ca", "Ca", "Ca", "Ca", "Ca", "Ca", "Ca", "Ca"], "cartesian_positions_angstrom": [[2.045, 2.054, -16.398], [6.076, 8.135, -16.373], [2.058, 8.129, -16.375], [6.119, 2.09, -16.22], [4.066, 0.708, -15.719], [4.088, 6.823, -15.697], [0.078, 0.71, -15.696], [0.039, 6.785, -15.675], [4.078, 3.782, -15.008], [0.071, 9.785, -14.596], [4.026, 9.791, -14.568], [0.04, 3.727, -14.427], [6.046, 0.675, -13.252], [2.05, 6.931, -13.237], [2.08, 0.911, -13.249], [6.046, 7.122, -13.245], [2.346, 4.005, -12.984], [2.012, 9.964, -12.58], [6.076, 9.923, -12.568], [7.922, 1.94, -11.465], [7.923, 6.019, -11.378], [4.068, 1.268, -11.172], [4.051, 6.758, -11.126], [4.069, 4.016, -10.832], [2.848, 10.002, -10.155], [5.186, 9.997, -10.087], [1.835, 1.769, -9.92], [1.832, 6.239, -9.874], [6.155, 1.711, -9.818], [6.146, 6.311, -9.785], [2.031, 3.992, -8.652], [5.999, 3.996, -8.597], [1.952, 11.889, -8.49], [1.95, 8.152, -8.464], [6.064, 11.847, -8.409], [6.054, 8.194, -8.378], [3.99, -0.012, -7.139], [3.981, 8.026, -7.116], [0.012, 4.003, -7.122], [4.009, 3.995, -7.094], [0.025, 11.981, -7.044], [0.022, 8.061, -7.028], [4.003, 1.997, -5.678], [4.003, 6.002, -5.679], [3.997, 10.024, -5.639], [0.005, 2.024, -5.675], [0.005, 5.987, -5.676], [0.007, 10.025, -5.574], [6.011, 10.018, -4.25], [6.011, 2.004, -4.25], [6.011, 6.011, -4.25], [2.004, 10.018, -4.25], [2.004, 2.004, -4.25], [2.004, 6.011, -4.25], [6.011, 12.022, -2.834], [6.011, 4.007, -2.834], [6.011, 8.014, -2.834], [2.004, 12.022, -2.834], [2.004, 4.007, -2.834], [2.004, 8.014, -2.834], [0.0, 8.014, -1.417], [0.0, 0.0, -1.417], [0.0, 4.007, -1.417], [4.007, 8.014, -1.417], [4.007, 0.0, -1.417], [4.007, 4.007, -1.417], [0.0, 10.018, 0.0], [0.0, 2.004, 0.0], [0.0, 6.011, 0.0], [4.007, 10.018, 0.0], [4.007, 2.004, 0.0], [4.007, 6.011, 0.0], [2.004, 6.011, 1.417], [2.004, 10.018, 1.417], [2.004, 2.004, 1.417], [6.011, 6.011, 1.417], [6.011, 10.018, 1.417], [6.011, 2.004, 1.417], [2.004, 8.014, 2.834], [2.004, 12.022, 2.834], [2.004, 4.007, 2.834], [6.011, 8.014, 2.834], [6.011, 12.022, 2.834], [6.011, 4.007, 2.834], [4.007, 4.007, 4.25], [4.007, 8.014, 4.25], [4.007, 0.0, 4.25], [0.0, 4.007, 4.25], [0.0, 8.014, 4.25], [0.0, 0.0, 4.25], [4.005, 6.01, 5.651], [4.005, 10.022, 5.695], [4.005, 2.005, 5.696], [-0.002, 6.012, 5.649], [-0.002, 10.017, 5.698], [-0.002, 2.0, 5.69], [1.999, 6.011, 7.022], [6.009, 6.01, 7.022], [2.0, 1.882, 7.114], [2.0, 10.141, 7.119], [6.009, 10.142, 7.119], [6.009, 1.882, 7.113], [1.903, 4.032, 8.494], [5.913, 7.986, 8.5], [6.1, 4.031, 8.495], [2.092, 7.987, 8.502], [1.996, 0.004, 8.652], [6.014, 0.005, 8.652], [8.009, 8.279, 9.559], [4.001, 3.737, 9.56], [4.003, 9.024, 9.983], [-0.005, 3.026, 9.989], [4.005, 11.368, 10.043], [-0.002, 0.68, 10.067], [6.002, 5.995, 10.948], [1.998, 5.996, 10.949], [8.006, 7.963, 11.914], [3.999, 4.036, 11.913], [3.999, 7.714, 12.114], [8.007, 4.3, 12.144], [3.999, 0.088, 12.424], [8.006, 11.903, 12.43], [1.957, 2.288, 13.24], [6.04, 2.289, 13.239], [5.97, 9.605, 13.33], [2.027, 9.604, 13.33], [8.006, 6.129, 14.513], [3.999, 6.056, 14.543], [3.998, 0.033, 15.176], [8.006, 0.019, 15.179], [3.997, 3.1, 15.7], [8.005, 3.086, 15.721], [8.006, 9.12, 15.755], [3.999, 9.131, 15.775], [2.002, 7.661, 16.171], [5.996, 7.662, 16.169], [1.997, 1.766, 16.398], [5.998, 1.769, 16.396], [6.005, 4.729, 17.477], [6.0, 10.606, 17.627], [1.989, 4.729, 17.478], [1.998, 10.606, 17.627], [3.999, 1.894, 18.726], [4.0, 7.849, 18.63], [8.003, 1.892, 18.734], [8.005, 7.845, 18.629], [4.0, 10.871, 19.926], [4.003, 4.892, 19.86], [8.005, 10.884, 19.955], [7.998, 4.892, 19.864], [6.004, 9.458, 20.468], [6.002, 3.519, 20.486], [1.994, 9.461, 20.469], [1.991, 3.53, 20.464], [5.998, 6.494, 21.654], [6.003, 0.461, 21.688], [1.994, 6.502, 21.651], [1.997, 0.459, 21.677], [3.948, 3.718, 22.817], [3.999, 9.668, 22.824], [8.053, 3.718, 22.833], [8.006, 9.66, 22.842]]}}], "notes_on_the_results": {"notes": ["in cells 1, 2 and 3 the two interfaces together are rich in the semiconductor's anions, as the search could choose among a face's endings and add atoms; a real contact with fewer to draw on could have another barrier", "at electron barriers under 0.22 eV the Fermi level is inside r²SCAN's own conduction band, whose electrons may hold the barrier up", "in all of its cells the two crystals have mixed, so the interface isn't abrupt: the barrier there is that of the mixed layer found, and not of the contact's own crystal and face, and the interface energy includes the heat of that reaction, as far as this thin cell and short search let it go", "the search could add or remove atoms at the chemical potentials given, as if from a reservoir, and the interface energy includes what that gained; had the two crystals been their only source, with pure elements left over, the same cells would give −0.26 J/m², or less if those elements reacted in turn", "the calculated gap is 0.2 to 0.4 eV narrower than the measured one"]}, "run_times": ["structure search with the learned potential PET-MAD, 4 runs (83 to 162 atoms): 335 to 671 s each on 16 vCPUs (AMD EPYC, Intel Xeon).", "r²SCAN relaxation in our DFT code, 3 runs (83 to 162 atoms): 123 to 404 s each on 16 vCPUs (AMD EPYC, Intel Xeon).", "r²SCAN single point in our DFT code (83 atoms): 551 s on 16 vCPUs (AMD EPYC).", "r²SCAN single point in our DFT code (113 atoms): 208 s on 16 vCPUs (AMD EPYC).", "r²SCAN single point in our DFT code (162 atoms): 122 s on 60 vCPUs (AMD EPYC)."]}